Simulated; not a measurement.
{"formula": "C7H5BrO2", "space_group": "P2_1/c", "property": "orbital make-up of the electronic states", "method": {"name": "r²SCAN+rVV10, with Löwdin's projections of the states", "program": "our DFT code", "known_error": "In our tests on 61 crystals, our DFT code and VASP agreed within 0.05 eV on a centre and 1 point on a share nine times in ten, but another choice of orbitals often changes a share by 10 to 60% of itself, and typically moves a centre by 0.1 eV, or by 0.3 for an early metal's d and 0.7 for a metal's p."}, "notes": ["Our DFT code projects the states on free atoms' orbitals, made orthogonal by Löwdin's method, and our own script averages over energy, so counts and shares are approximate.", "A shell's centre is the mean energy of the middle 80% of its filled states, over all its element's atoms, and its marks are the means around their 10% and 90% points. Its count includes its share of the bonds, so a formally empty shell has one too.", "What a shell has below the lowest energy that is counted, as in the 2s bands of N, O and F, is left out, so its count can be short.", "Energies are from the valence-band top, and states are counted down to −12 eV. A shell may have gaps between its marks, so its centre is a mean and needn't be a level. Weight in a distant band can pull a mark far out, and the centre too.", "The shares of the highest filled and the lowest empty state are means over any states that are degenerate with them. Those within 0.3 eV can differ, since a flatter band nearby can outweigh that state.", "The rest of the states lies in shells that aren't named, such as most elements' outer s, or in no orbital, as between the atoms.", "These states are calculated without spin–orbit coupling, which would split Br 4p.", "The remaining notes are on the crystal's structure and ground state.", "In a crystal of molecules, the gap in r²SCAN+rVV10 was typically 35 to 45% narrower than by G₀W₀ in our tests."], "structure": {"cell": {"a": 5.896, "b": 4.645, "c": 25.014, "beta": 99.72}, "sites": [["C", "4e", 0.0293, 0.1836, 0.1646], ["C", "4e", 0.0499, 0.2029, 0.452], ["C", "4e", 0.079, 0.1037, 0.6295], ["C", "4e", 0.0942, -0.0197, 0.4129], ["C", "4e", 0.1868, 0.5578, 0.3408], ["C", "4e", 0.3122, 0.6452, 0.9193], ["C", "4e", 0.3575, 0.6454, 0.383], ["H", "4e", 0.1679, 0.5236, 0.5302], ["H", "4e", 0.2208, 0.1076, 0.8127], ["H", "4e", 0.2478, 0.4937, 0.1342], ["H", "4e", 0.444, 0.5786, 0.9525], ["H", "4e", 0.4748, 0.0445, 0.1123], ["O", "4e", 0.1553, 0.68, 0.558], ["O", "4e", 0.1972, 0.2298, 0.9911], ["Br", "4e", 0.2649, 0.0461, 0.2201]], "relaxed_in": "r²SCAN+rVV10", "starting_structure": "a measured one from the Crystallography Open Database"}, "values": {"filled_shells": {"C 2p": {"electrons_per_atom": 2.7, "centre_eV": -4.47, "lower_mark_eV": -9.1, "upper_mark_eV": -0.6}, "H 1s": {"electrons_per_atom": 0.6, "centre_eV": -5.68, "lower_mark_eV": -10.0, "upper_mark_eV": -2.8}, "O 2p": {"electrons_per_atom": 4.7, "centre_eV": -3.95, "lower_mark_eV": -8.6, "upper_mark_eV": -1.1}, "Br 4p": {"electrons_per_atom": 5.0, "centre_eV": -1.86, "lower_mark_eV": -4.9, "upper_mark_eV": -0.3}}, "shares_within_0.3_eV_of_the_valence_band_top_percent": {"C 2p": 62, "Br 4p": 34, "O 2p": 3, "the rest": 1}, "shares_within_0.3_eV_of_the_conduction_band_bottom_percent": {"C 2p": 78, "O 2p": 16, "Br 4p": 1, "the rest": 5}, "shares_of_the_highest_filled_state_percent": {"C 2p": 65, "Br 4p": 29, "O 2p": 5, "the rest": 1}, "shares_of_the_lowest_empty_state_percent": {"C 2p": 76, "O 2p": 17, "Br 4p": 1, "the rest": 6}}, "ground_state": {"method": "r²SCAN+rVV10", "program": "our DFT code", "energy_above_hull_meV_per_atom": 215, "magnetic_order": "none"}, "run_times": {"this_property": ["Our DFT code, r²SCAN+rVV10 single point with density of states (60 atoms, 90 k-points, 360-point k-mesh for the density of states): 3.2 min on 16 vCPUs (Intel Xeon)."]}}